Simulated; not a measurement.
{"formula": "Mn2Pd6Ag", "space_group": "C2/m", "property": "plasma frequency and Fermi velocity", "method": {"name": "r²SCAN", "program": "The DFT code and BoltzTraP2 26.3.1", "known_error": "In our tests on 28 metals, its plasma frequencies missed the measured ones by 13% in the median and were mostly too high, most of all in the magnets Fe and FeSn, at 1.7 and 2.6 times the measured."}, "notes": ["BoltzTraP2 interpolated the bands from 3588 irreducible k-points. The sums over the Fermi surface are at 300 K, without spin–orbit coupling. The plasma frequency is Drude's, unscreened. All electrons are taken to have one mean free path λ, which isn't calculated. Correlations that make electrons heavier are left out.", "These are the figures of the magnetic order that is given, and can change much with that order.", "The remaining notes are on the crystal's structure and ground state.", "r²SCAN can give a metal moments that are too large, or that the real one lacks, and can choose the wrong order."], "structure": {"cell": {"a": 8.607, "b": 4.005, "c": 8.245, "beta": 106.3}, "sites": [["Mn", "4i", 0.3246, 0, 0.7697], ["Pd", "4i", 0.0036, 0, 0.334], ["Pd", "4i", 0.3342, 0, 0.4449], ["Pd", "4i", 0.3363, 0, 0.1104], ["Ag", "2a", 0, 0, 0]], "relaxed_in": "r²SCAN", "starting_structure": "a calculated one from the Alexandria database"}, "values": {"plasma_frequency_eV": 3.93, "rms_fermi_velocity_1e5_m_per_s": 4.97, "resistivity_times_mean_free_path_1e-16_ohm_m2": 17.9, "lowest_plasma_frequency_eV": 3.42, "highest_plasma_frequency_eV": 4.55, "resistivity_times_mean_free_path_along_best_axis_1e-16_ohm_m2": 14.4, "resistivity_times_mean_free_path_along_worst_axis_1e-16_ohm_m2": 22.5}, "ground_state": {"method": "r²SCAN", "program": "dft", "energy_above_hull_meV_per_atom": 26, "magnetic_order": "antiferromagnetic"}, "notes_on_the_results": {"notes": ["The plasma frequency is 4.55 eV at 2° from c, 3.75 at 2° from the normal to the bc plane and 3.42 along b, with a root mean square of 3.93. On their own k-mesh, these sums have 0.36 states per eV and atom at the Fermi level.", "The resistivity times λ is 14.4 × 10⁻¹⁶ Ω m² at 3° from c, 18.5 at 3° from the normal to the bc plane and 22.5 along b, with a harmonic mean of 17.9."]}, "run_times": {"this_property": ["r²SCAN single point with band energies, 15 runs (9 atoms, 675 k-points, spin-polarised): from 48 s (bands at 164 k-points) to 1.8 min (bands at 404 k-points) on 16 vCPUs (AMD EPYC), summing to 18 min.", "BoltzTraP2, band interpolation and Boltzmann transport, 3 runs (9 atoms, 12 bands): from 9 s (164 irreducible k-points) to 24 s (1,214 irreducible k-points) on 4 vCPUs (AMD EPYC), summing to 44 s.", "BoltzTraP2, band interpolation and Boltzmann transport (9 atoms, 12 bands, 3,588 irreducible k-points): 42 s on 32 vCPUs (AMD EPYC).", "Together these used 5.2 vCPU-hours."]}}